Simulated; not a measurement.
{"formula": "CeH2CP2O6", "space_group": "C2/m", "property": "band gap under pressure", "method": {"name": "r²SCAN+U (U = 1 eV on Ce), from cells of slightly less and more volume with the shape and atoms relaxed, at 0 K", "program": "dft", "known_error": "In our tests of r²SCAN on nine mostly stiff crystals without moments, the gap's dE/d ln V was on average 1.0 eV from the measured one and its dE/dP 7 meV per GPa, though a soft crystal's error per GPa can be many times that."}, "notes": ["The remaining notes are on the crystal's structure and ground state.", "In our tests on UO₂, CeO₂ and CeF₃, the gap in r²SCAN+U was about 1 to 3 eV too narrow (against the measured gaps in Chen and Kaltsoyannis, J. Phys. Chem. C 126, 11426, 2022; Lukens et al., Chemical Science, 2023; and Itoh et al., Journal of Luminescence, 2009)."], "caution": "Some of these results are doubtful; see the notes after them.", "structure": {"cell": {"a": 8.391, "b": 13.757, "c": 5.347, "beta": 113.01}, "sites": [["Ce", "4g", 0, 0.233, 0], ["H", "4i", 0.0916, 0, 0.7566], ["H", "4i", 0.3102, 0, 0.982], ["C", "4i", 0.2244, 0, 0.7662], ["P", "8j", 0.2471, 0.3849, 0.369], ["O", "8j", 0.055, 0.362, 0.2903], ["O", "8j", 0.1449, 0.1192, 0.3266], ["O", "8j", 0.1966, 0.1925, 0.7909]], "relaxed_in": "r²SCAN+U (U = 1 eV on Ce)", "starting_structure": "a calculated one from the Materials Project"}, "values": {"gap_slope_with_pressure_meV_per_GPa": 13.8, "gap_slope_with_log_volume_eV": -0.62, "least_direct_gap_slope_with_log_volume_eV": null, "hydrostatic_bulk_modulus_GPa": 44.8}, "ground_state": {"method": "r²SCAN+U", "program": "dft", "energy_above_hull_meV_per_atom": 124, "band_gap_eV": 1.71, "magnetic_order": "none"}, "notes_on_the_results": {"notes": ["With 2% less and more volume (steps of 0.02 in ln V), and the shape and atoms relaxed, the pressure changes by +0.92 and −0.87 GPa, which is a bulk modulus of 44.8 GPa. Each 1% of volume changes a by 0.49%, b by 0.16% and c by 0.35%, and the angles too.", "The r²SCAN+U gap changes by +9 meV when squeezed and by −16 meV when stretched, so dE/d ln V is −0.62 eV and dE/dP is 13.8 meV per GPa. The two sides differ, so that slope is rough.", "The least direct gap changes by +11 meV when squeezed and by −19 meV when stretched. Those make no single slope. The squeezed side alone gives a dE/d ln V of −0.53 eV and the stretched side −0.94, and neither counts as a result.", "A slope of under 1 eV in the volume is within the method's error, so even its sign is unsure."]}, "run_times": {"this_property": ["r²SCAN+U relaxation in a fixed cell, 9 runs (24 atoms, 175 k-points): from 53 s (3 steps) to 2.3 min (7 steps) on 16 vCPUs (AMD EPYC), summing to 13 min.", "r²SCAN+U single point with band energies, 3 runs (24 atoms, 175 k-points, bands at 58 k-points): 20 to 28 s each on 16 vCPUs (AMD EPYC), summing to 69 s.", "Together these used 3.8 vCPU-hours."]}}